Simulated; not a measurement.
{"material": "A free film of tetragonal (P4₂/nmc) ZrO2 with (101) faces, 5 layers of cations thick, at its crystal's own lattice, with 4 × (O replaced by NH) on each face of the cell", "series": ["A free film of tetragonal (P4₂/nmc) ZrO2 with (101) faces, 5 layers of cations thick, at its crystal's own lattice, with both faces ended alike. What changes is the ending.", "A free film of a compound in the phase tetragonal (P4₂/nmc) with (101) faces, 5 layers of cations thick, at its crystal's own lattice, with 4 × (O replaced by NH) on each face of the cell. What changes is the compound.", "A free film of ZrO2 with faces that come from the fluorite cube's {111}, 5 layers of cations thick, at its crystal's own lattice, with 4 × (O replaced by NH) on each face of the cell. What changes is the phase and its face.", "A free film of tetragonal (P4₂/nmc) ZrO2 with (101) faces, 5 layers of cations thick, at its crystal's own lattice, with n × (O replaced by NH) on each face of the cell. What changes is the number n."], "method": "Plane-wave PAW DFT in VASP 6.6.1, with static nuclei and a 600 eV cutoff, on a neutral periodic film of Zr20O32N8H8 with 14 Å of vacuum and a dipole correction. It was cut from the crystal's r²SCAN+rVV10 structure (indexed on a cell of 3.595, 3.595 and 5.204 Å at 90.0°, 90.0° and 90.0°), with a face of 7.189 × 7.275 Å at 60.4°. Energies are on a 1×2 k-mesh that is shifted off Γ. Levels are on a 2×2 one with Γ, which can miss a band's edge, and so are HSE06's energies, as differences from r²SCAN+rVV10's. One-shot HSE06 is HSE06's energy and levels on r²SCAN+rVV10's orbitals, without self-consistency. There is no vibrational energy, substrate or electrode. The learned potential PET-MAD, with an electrostatic term of ours, relaxed 699 arrangements of a face on 1 cut of the crystal, with the inside held, and then 48 whole films. It also relaxed 10 starts made from the forms that like films take at another thickness or strain, in a smaller cell or in a like compound. This film comes from such a start. With steps from PET-MAD, r²SCAN+rVV10 relaxed 5 structures, and this is the lowest that keeps the phase. The others ended +0.26, +0.47, +0.49 and +0.53 eV from it. No larger cell was searched, and no other phase unless this film or a like one fell into it. Every atom was free, with no symmetry. The other functionals' values are single points on that structure and on its crystal's. By our own marks, a film keeps its phase if at most a twentieth of its middle layers' bonds break, as few are new, and as vectors they lie within 0.3 Å of the crystal's on average, and keep 40% of the differences between their lengths. A bond that moves by over 1.2 Å counts as broken.", "known_errors": ["We have no measured energy for this sort of ending.", "The crystals' ionisation energies in HSE06, one-shot or self-consistent, against 9 from photoemission on oxides and GaN: 7% off on average (our mark is 10%), and 3 are too large in size; the changes between them are 71% off (mark 50%), and 24 of 27 go the right way. This missed our marks.", "A search with twice the effort, from another seed, found a lower form, by over 0.02 J/m², in 3 of 34 films with an ending or moved ions that keep their phase. The largest gain was 0.09 J/m², or 8% of their mean surface energy.", "The records give the forms so found, but a film with no such start may have missed as much.", "With hydrogen on the faces, the levels depend on which of several nearly tied arrangements is lowest. In 33 of our first 94 watered films with several forms, those within 0.1 eV of each other differed by over 0.5 eV in the vacuum's step, and by up to 1.9 eV, or 30% of an ionisation energy.", "In PBEsol, Quantum ESPRESSO's energies for each area differ from VASP's by 1.1% on average, in 82 of our bare films.", "On average over the 319 of our bare ZrO2 films that had both, one-shot HSE06 differs from self-consistent HSE06 by 0.2% in the energy for each area, +0.05 eV (+0.6%) in the ionisation energy and +0.12 eV (+2.4%) in the gap."], "thickness_at_the_crystal's_density_nm": 1.48, "r²SCAN+rVV10_phase": "Of the 64 bonds that its middle has as cut, it has broken 0, and it has made 0 new. As vectors they lie 0.15 Å from the crystal's, and have 111% of the differences between their lengths. The coordination there is 6.3. So it keeps its phase.", "energies": {"about": "The film's energy over that of its crystal and the gases, for the area of its two faces, so it's their mean. The cell takes up 8 NH3 and gives off 8 H2O, as free molecules at 0 K.", "surface_energy_J_per_m2": {"r²SCAN+rVV10": 2.997, "r²SCAN": 2.791, "PBEsol": 2.549, "LDA": 2.835, "one-shot HSE06": 2.567, "spread_as_percent_of_the_main_value": 15}, "the_compound's_usual_phase": "monoclinic (P2₁/c)", "the_film's_energy_over_that_phase's_crystal_and_the_gases_meV_per_cation": {"r²SCAN+rVV10": 911.5, "r²SCAN": 872.0, "PBEsol": 802.0, "LDA": 859.2, "one-shot HSE06": 825.3}, "its_own_crystal's_part_of_that_meV_per_cation": {"r²SCAN+rVV10": 60.9, "r²SCAN": 79.8, "PBEsol": 78.7, "LDA": 54.7, "one-shot HSE06": 96.6}, "coverage": "8.80 × (O replaced by NH) per nm²", "energy_of_the_change_from_the_bare_film_eV": {"for": "each (O replaced by NH)", "r²SCAN+rVV10": 1.09, "r²SCAN": 1.102, "PBEsol": 0.963, "LDA": 1.01, "one-shot HSE06": 0.999, "methods_agree_on_the_sign": "yes"}}, "r²SCAN+rVV10_stress": {"about": "The film's stress beyond its crystal's, as the mean of its two faces. It's positive where a face would shrink, and x is along the cell's first axis.", "surface_stress_N_per_m": {"xx": 1.7, "yy": 2.23, "xy": 0.12}}, "levels_eV": {"the_top's_vacuum_over_the_bottom's": {"r²SCAN+rVV10": 0.06, "r²SCAN": 0.06, "PBEsol": 0.06, "LDA": 0.06}, "about_the_edges": "Against the vacuum beside each face. The film's own edges are its last filled and first empty levels, wherever in the film they lie. The crystal's edges are those of the bulk, placed by the mean potential at the middle layers' cations, so they leave out surface states and confinement.", "the_film's_own_edges": {"r²SCAN+rVV10": {"top": {"ionisation_energy": 5.45, "electron_affinity": 1.47}, "bottom": {"ionisation_energy": 5.38, "electron_affinity": 1.4}, "gap": 3.98}, "one-shot HSE06": {"top": {"ionisation_energy": 6.04, "electron_affinity": 1.03}, "bottom": {"ionisation_energy": 5.98, "electron_affinity": 0.97}, "gap": 5.01}}, "the_crystal's_edges": {"r²SCAN+rVV10": {"top": {"ionisation_energy": 5.99, "electron_affinity": 1.4}, "bottom": {"ionisation_energy": 5.93, "electron_affinity": 1.34}, "gap": 4.59}, "one-shot HSE06": {"top": {"ionisation_energy": 6.71, "electron_affinity": 0.92}, "bottom": {"ionisation_energy": 6.64, "electron_affinity": 0.85}, "gap": 5.79}}, "change_in_the_crystal's_ionisation_energy_from_the_bare_film_as_the_faces'_mean": {"r²SCAN+rVV10": -1.62, "one-shot HSE06": -1.63, "methods_agree_on_the_sign": "yes"}}, "r²SCAN+rVV10_structure": {"about": "Coordinations are Hoppe's effective ones, with their weighted bond lengths. An anion's charge is Bader's, with its hydrogens'. A face's anions are those down to 1.2 Å under its outer layer of cations.", "space_group_within_0.05_A": "P1", "its_cut_leaves_two_like_faces": true, "the_crystal": {"coordination": 6.7, "bond_A": 2.156, "bader_charge_e": 2.69, "anions": ["8 O on 4 cations at 2.23 Å, -1.34 e"]}, "layers_of_cations_from_the_top": {"coordination": [5.8, 6.3, 6.3, 6.2, 5.8], "bond_A": [2.146, 2.154, 2.141, 2.154, 2.145], "bader_charge_e": [2.56, 2.64, 2.68, 2.64, 2.56]}, "spacings_between_them_A": [2.897, 2.996, 3.005, 2.899], "their_changes_from_the_crystal's_percent": [-2.0, 1.3, 1.6, -2.0], "each_face's_anions_and_any_foreign_ones_inside": {"top": ["1 N on 4 cations at 2.13 Å, -1.66 e", "2 NH2 on 2 cations at 2.34 Å, -0.66 e", "4 O on 3 cations at 2.16 Å, -1.35 e", "1 O on 4 cations at 2.20 Å, -1.36 e"], "bottom": ["1 N on 4 cations at 2.13 Å, -1.67 e", "2 NH2 on 2 cations at 2.35 Å, -0.66 e", "4 O on 3 cations at 2.16 Å, -1.35 e", "1 O on 4 cations at 2.21 Å, -1.36 e"], "inside": ["2 N on 4 cations at 2.19 Å, -1.67 e"]}, "cell_A": [[7.189, 0.0, 0.0], [3.595, 6.325, 0.0], [0.0, 0.0, 30.3]], "fractional_positions": {"H": "0.0451 0.7628 0.7686; 0.9685 0.5884 0.7638; 0.5800 0.8627 0.7613; 0.4536 0.1178 0.7608; 0.9939 0.5375 0.2390; 0.8646 0.7926 0.2384; 0.9781 0.0698 0.2364; 0.2295 0.8970 0.2314", "N": "0.0181 0.6749 0.7461; 0.5124 0.9893 0.7405; 0.1226 0.7741 0.6661; 0.8123 0.3755 0.6249; 0.6110 0.2765 0.3749; 0.3187 0.8824 0.3339; 0.9239 0.6661 0.2592; 0.1144 0.9833 0.2540", "O": "0.9523 0.0928 0.7230; 0.4614 0.6202 0.7202; 0.1139 0.3140 0.6983; 0.5922 0.2598 0.6805; 0.7103 0.7160 0.6720; 0.3180 0.9953 0.6371; 0.7704 0.9625 0.6223; 0.2903 0.4067 0.6211; 0.4340 0.6364 0.5834; 0.9371 0.6107 0.5779; 0.0162 0.0439 0.5690; 0.4668 0.0547 0.5681; 0.6190 0.2882 0.5327; 0.1199 0.2871 0.5270; 0.1503 0.7027 0.5194; 0.6372 0.7179 0.5191; 0.7809 0.9428 0.4841; 0.2758 0.9426 0.4797; 0.8163 0.3719 0.4723; 0.3440 0.3640 0.4679; 0.9451 0.6026 0.4323; 0.4790 0.6091 0.4302; 0.9698 0.0456 0.4223; 0.4960 0.0153 0.4177; 0.1218 0.2501 0.3797; 0.1537 0.6937 0.3773; 0.7345 0.6613 0.3630; 0.8477 0.9389 0.3275; 0.2745 0.3970 0.3189; 0.8499 0.3419 0.3026; 0.5033 0.0359 0.2796; 0.4684 0.5637 0.2768", "Zr": "0.2633 0.9511 0.6993; 0.2736 0.4874 0.6944; 0.7996 0.9364 0.6929; 0.7824 0.4101 0.6919; 0.6259 0.7588 0.6039; 0.6093 0.2708 0.5999; 0.1111 0.7517 0.5975; 0.1215 0.2589 0.5948; 0.9627 0.0757 0.5015; 0.4619 0.0721 0.5011; 0.9493 0.5876 0.4991; 0.4646 0.5770 0.4989; 0.8012 0.3965 0.4045; 0.2856 0.9034 0.4027; 0.3047 0.3872 0.4014; 0.8074 0.8981 0.3954; 0.6139 0.2459 0.3078; 0.1586 0.7198 0.3068; 0.1829 0.1698 0.3060; 0.6364 0.7060 0.3007"}}, "run_times": ["a crystal's r²SCAN+rVV10 relaxation in VASP, with steps from PET-MAD, 10 runs (12 to 24 atoms): 274 to 1,537 s each on 16 vCPUs (AMD EPYC, Intel Xeon).", "a search of the faces with the learned potential PET-MAD, 5 runs (60 to 68 atoms): 182 to 403 s each on 16 vCPUs (AMD EPYC, Intel Xeon).", "a film's r²SCAN+rVV10 relaxation in VASP, with steps from PET-MAD, 7 runs (60 to 68 atoms): 1,013 to 1,482 s each on 16 vCPUs (AMD EPYC, Intel Xeon).", "relaxations with the learned potential PET-MAD, 5 runs (60 to 68 atoms): 49 to 81 s each on 8 vCPUs (AMD EPYC, Intel Xeon).", "a film's single points in VASP, in r²SCAN+rVV10, r²SCAN, PBEsol and the LDA, with Bader's charges by critic2, 2 runs (60 to 68 atoms): 1,473 to 1,512 s each on 16 vCPUs (AMD EPYC).", "a film's one-shot HSE06 single point in VASP, after one in r²SCAN+rVV10, 2 runs (60 to 68 atoms): 1,284 to 1,639 s each on 16 vCPUs (AMD EPYC).", "a crystal's single points in VASP, in r²SCAN+rVV10, r²SCAN, PBEsol and the LDA, with Bader's charges by critic2 (12 atoms): 263 s on 8 vCPUs (AMD EPYC).", "a crystal's one-shot HSE06 single point in VASP, after one in r²SCAN+rVV10, 3 runs (12 atoms): 183 to 312 s each on 8 vCPUs (AMD EPYC).", "a crystal's single points in VASP, in r²SCAN+rVV10, r²SCAN, PBEsol and the LDA, with Bader's charges by critic2, 2 runs (12 atoms): 155 to 179 s each on 16 vCPUs (AMD EPYC).", "a crystal's r²SCAN+rVV10 relaxation in VASP, with steps from PET-MAD, 2 runs (12 atoms): 330 to 446 s each on 8 vCPUs (Intel Xeon).", "a molecule's r²SCAN+rVV10 relaxation in VASP, and its single points in the other functionals, 2 runs (3 to 4 atoms): 344 to 457 s each on 16 vCPUs (AMD EPYC, Intel Xeon)."]}